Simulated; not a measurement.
{"series": "Wet etching by H₂O₂, as an oxidant, with 3 further water molecules: Si(OH)₃ bound to a bridging C", "what_changes": "the group that leaves", "about": "These values are gathered from the members' own records, and the series may have further members that aren't given here. A pair of members is compared in the methods that have both. The methods disagree on it if two put it in opposite orders, each by more than any stated margin, and it's otherwise too close to tell if one is within that margin. Signs are counted likewise. A percentage is null where the mean size is within the margin. Agreement between methods doesn't show that they're right.", "quantities": [{"quantity": "the free-energy barrier at 25 °C, in kJ/mol, as the largest rise from the separate reactants, their complex or an intermediate", "methods_and_checks": ["Each cluster is a free molecule, whose name gives the bond that breaks after a dash, or as atoms 1 and 2 of its SMILES, and one step's rate isn't a film's etch rate. The functionals' values are def2-TZVPD single points by PySCF 2.15.1, in SMD water unless another continuum is named, on B3LYP-D4's structures, which a learned potential proposed, and with B3LYP-D4's vibrations. Any CCSD(T) is Psi4 1.11's DLPNO, with MP2's correction to the basis limit and ωB97M-V's solvation. The separate reactants are the cluster alone, and the etchant with its waters, each at 1 mol/L but for water, which is pure. Every method's barrier is along the path whose top is the lowest found by ωB97M-V, though it may start from a minimum beside that path, and every method's highest free energy is on that same path, which needn't be the lowest by the other methods. These calculations missed their check against measurements. ωB97M-V's barriers are 13 kJ/mol (17%) off on average for molecules in water, and order 49 of 53 clearly different pairs rightly, but its differences are about as far off as the measured ones are large. Against films' etch rates it's 27 kJ/mol (30%) off for Si, Ge and their compounds, and 44 (54%) too low for metals' oxides. It orders only 24 of 35 clear pairs of films rightly, and wrongly makes nitride faster than silica in dilute HF, and Ge slower than Si in H₂O₂.", "In our oxidations by peroxides, ωB97M-V is on average 14 kJ/mol (about 12% of the barrier) above CCSD(T) at 100 highest saddles whose O–O is over 1.7 Å, by up to 49, but on average level with it at 292 shorter ones. So a barrier with a long O–O is probably too high, and its choice between two mechanisms with unlike O–O lengths is unreliable.", "The products' complex is the lowest oxidised form that was found, which may lie further steps beyond the last saddle."], "members": [{"member": "Si(OH)₃–CH₃", "note": "Oxidation in several steps.", "ωB97M-V": 174.4, "PBE0-D3(BJ)": 159.3, "r²SCAN-D4": 118.5, "LC-ωPBE-D3(BJ)": 199.8, "CCSD(T)": 170.5, "ωB97M-V in C-PCM": 175.6}, {"member": "Si(OH)₃–CH₂SiH₃", "note": "Oxidation in several steps.", "ωB97M-V": 164.3, "PBE0-D3(BJ)": 150.7, "r²SCAN-D4": 115.0, "LC-ωPBE-D3(BJ)": 184.9, "ωB97M-V in C-PCM": 166.0}], "agreement": {"margin": 4.0, "all methods": {"on_each_member's_sign": {"agree": 2, "disagree": 0}, "on_each_pair's_order": {"agree": 0, "disagree": 0, "too_close_to_tell": 1}}, "PBE0-D3(BJ) against ωB97M-V": {"on_each_member's_sign": {"agree": 2, "disagree": 0}, "on_each_pair's_order": {"agree": 1, "disagree": 0}, "mean_difference": -14.4, "mean_absolute_difference_as_percent_of_the_mean_size": 8.5, "mean_absolute_difference_in_changes_between_members_as_percent_of_their_mean_size": 14.9}, "r²SCAN-D4 against ωB97M-V": {"on_each_member's_sign": {"agree": 2, "disagree": 0}, "on_each_pair's_order": {"agree": 0, "disagree": 0, "too_close_to_tell": 1}, "mean_difference": -52.6, "mean_absolute_difference_as_percent_of_the_mean_size": 31.1, "mean_absolute_difference_in_changes_between_members_as_percent_of_their_mean_size": 65.3}, "LC-ωPBE-D3(BJ) against ωB97M-V": {"on_each_member's_sign": {"agree": 2, "disagree": 0}, "on_each_pair's_order": {"agree": 1, "disagree": 0}, "mean_difference": 23.0, "mean_absolute_difference_as_percent_of_the_mean_size": 13.6, "mean_absolute_difference_in_changes_between_members_as_percent_of_their_mean_size": 47.5}, "ωB97M-V in C-PCM against ωB97M-V": {"on_each_member's_sign": {"agree": 2, "disagree": 0}, "on_each_pair's_order": {"agree": 1, "disagree": 0}, "mean_difference": 1.45, "mean_absolute_difference_as_percent_of_the_mean_size": 0.9, "mean_absolute_difference_in_changes_between_members_as_percent_of_their_mean_size": 5.0}}}, {"quantity": "the path's highest free energy above the separate reactants at 25 °C, in kJ/mol", "methods_and_checks": ["Each cluster is a free molecule, whose name gives the bond that breaks after a dash, or as atoms 1 and 2 of its SMILES, and one step's rate isn't a film's etch rate. The functionals' values are def2-TZVPD single points by PySCF 2.15.1, in SMD water unless another continuum is named, on B3LYP-D4's structures, which a learned potential proposed, and with B3LYP-D4's vibrations. Any CCSD(T) is Psi4 1.11's DLPNO, with MP2's correction to the basis limit and ωB97M-V's solvation. The separate reactants are the cluster alone, and the etchant with its waters, each at 1 mol/L but for water, which is pure. Every method's barrier is along the path whose top is the lowest found by ωB97M-V, though it may start from a minimum beside that path, and every method's highest free energy is on that same path, which needn't be the lowest by the other methods. These calculations missed their check against measurements. ωB97M-V's barriers are 13 kJ/mol (17%) off on average for molecules in water, and order 49 of 53 clearly different pairs rightly, but its differences are about as far off as the measured ones are large. Against films' etch rates it's 27 kJ/mol (30%) off for Si, Ge and their compounds, and 44 (54%) too low for metals' oxides. It orders only 24 of 35 clear pairs of films rightly, and wrongly makes nitride faster than silica in dilute HF, and Ge slower than Si in H₂O₂.", "In our oxidations by peroxides, ωB97M-V is on average 14 kJ/mol (about 12% of the barrier) above CCSD(T) at 100 highest saddles whose O–O is over 1.7 Å, by up to 49, but on average level with it at 292 shorter ones. So a barrier with a long O–O is probably too high, and its choice between two mechanisms with unlike O–O lengths is unreliable.", "The products' complex is the lowest oxidised form that was found, which may lie further steps beyond the last saddle."], "members": [{"member": "Si(OH)₃–CH₃", "ωB97M-V": 174.4, "PBE0-D3(BJ)": 159.3, "r²SCAN-D4": 118.5, "LC-ωPBE-D3(BJ)": 199.8, "CCSD(T)": 170.5, "ωB97M-V in C-PCM": 175.6}, {"member": "Si(OH)₃–CH₂SiH₃", "ωB97M-V": 164.3, "PBE0-D3(BJ)": 150.7, "r²SCAN-D4": 115.0, "LC-ωPBE-D3(BJ)": 184.9, "ωB97M-V in C-PCM": 166.0}], "agreement": {"margin": 4.0, "all methods": {"on_each_member's_sign": {"agree": 2, "disagree": 0}, "on_each_pair's_order": {"agree": 0, "disagree": 0, "too_close_to_tell": 1}}, "PBE0-D3(BJ) against ωB97M-V": {"on_each_member's_sign": {"agree": 2, "disagree": 0}, "on_each_pair's_order": {"agree": 1, "disagree": 0}, "mean_difference": -14.4, "mean_absolute_difference_as_percent_of_the_mean_size": 8.5, "mean_absolute_difference_in_changes_between_members_as_percent_of_their_mean_size": 14.9}, "r²SCAN-D4 against ωB97M-V": {"on_each_member's_sign": {"agree": 2, "disagree": 0}, "on_each_pair's_order": {"agree": 0, "disagree": 0, "too_close_to_tell": 1}, "mean_difference": -52.6, "mean_absolute_difference_as_percent_of_the_mean_size": 31.1, "mean_absolute_difference_in_changes_between_members_as_percent_of_their_mean_size": 65.3}, "LC-ωPBE-D3(BJ) against ωB97M-V": {"on_each_member's_sign": {"agree": 2, "disagree": 0}, "on_each_pair's_order": {"agree": 1, "disagree": 0}, "mean_difference": 23.0, "mean_absolute_difference_as_percent_of_the_mean_size": 13.6, "mean_absolute_difference_in_changes_between_members_as_percent_of_their_mean_size": 47.5}, "ωB97M-V in C-PCM against ωB97M-V": {"on_each_member's_sign": {"agree": 2, "disagree": 0}, "on_each_pair's_order": {"agree": 1, "disagree": 0}, "mean_difference": 1.45, "mean_absolute_difference_as_percent_of_the_mean_size": 0.9, "mean_absolute_difference_in_changes_between_members_as_percent_of_their_mean_size": 5.0}}}, {"quantity": "the free energy of the whole reaction with the neutral reagent, between separate molecules with no explicit water at 25 °C, in kJ/mol", "methods_and_checks": ["Each cluster is a free molecule, whose name gives the bond that breaks after a dash, or as atoms 1 and 2 of its SMILES, and one step's rate isn't a film's etch rate. The functionals' values are def2-TZVPD single points by PySCF 2.15.1, in SMD water unless another continuum is named, on B3LYP-D4's structures, which a learned potential proposed, and with B3LYP-D4's vibrations. Any CCSD(T) is Psi4 1.11's DLPNO, with MP2's correction to the basis limit and ωB97M-V's solvation. The separate reactants are the cluster alone, and the etchant with its waters, each at 1 mol/L but for water, which is pure.", "Against eight measured equilibria, ωB97M-V's net reactions are 28 kJ/mol (109%) too favourable for the four in which HF replaces a borate's OH, and 6 (47%) off on average for the rest."], "members": [{"member": "Si(OH)₃–CH₃", "ωB97M-V": -326.7, "PBE0-D3(BJ)": -320.0, "r²SCAN-D4": -323.1, "LC-ωPBE-D3(BJ)": -325.4, "CCSD(T)": -336.1, "ωB97M-V in C-PCM": -328.7}, {"member": "Si(OH)₃–CH₂SiH₃", "ωB97M-V": -306.9, "PBE0-D3(BJ)": -299.4, "r²SCAN-D4": -303.5, "LC-ωPBE-D3(BJ)": -303.7, "CCSD(T)": -315.1, "ωB97M-V in C-PCM": -308.7}], "agreement": {"margin": 4.0, "all methods": {"on_each_member's_sign": {"agree": 2, "disagree": 0}, "on_each_pair's_order": {"agree": 1, "disagree": 0}}, "PBE0-D3(BJ) against ωB97M-V": {"on_each_member's_sign": {"agree": 2, "disagree": 0}, "on_each_pair's_order": {"agree": 1, "disagree": 0}, "mean_difference": 7.1, "mean_absolute_difference_as_percent_of_the_mean_size": 2.2, "mean_absolute_difference_in_changes_between_members_as_percent_of_their_mean_size": 4.0}, "r²SCAN-D4 against ωB97M-V": {"on_each_member's_sign": {"agree": 2, "disagree": 0}, "on_each_pair's_order": {"agree": 1, "disagree": 0}, "mean_difference": 3.5, "mean_absolute_difference_as_percent_of_the_mean_size": 1.1, "mean_absolute_difference_in_changes_between_members_as_percent_of_their_mean_size": 1.0}, "LC-ωPBE-D3(BJ) against ωB97M-V": {"on_each_member's_sign": {"agree": 2, "disagree": 0}, "on_each_pair's_order": {"agree": 1, "disagree": 0}, "mean_difference": 2.25, "mean_absolute_difference_as_percent_of_the_mean_size": 0.7, "mean_absolute_difference_in_changes_between_members_as_percent_of_their_mean_size": 9.6}, "CCSD(T) against ωB97M-V": {"on_each_member's_sign": {"agree": 2, "disagree": 0}, "on_each_pair's_order": {"agree": 1, "disagree": 0}, "mean_difference": -8.8, "mean_absolute_difference_as_percent_of_the_mean_size": 2.8, "mean_absolute_difference_in_changes_between_members_as_percent_of_their_mean_size": 6.1}, "ωB97M-V in C-PCM against ωB97M-V": {"on_each_member's_sign": {"agree": 2, "disagree": 0}, "on_each_pair's_order": {"agree": 1, "disagree": 0}, "mean_difference": -1.9, "mean_absolute_difference_as_percent_of_the_mean_size": 0.6, "mean_absolute_difference_in_changes_between_members_as_percent_of_their_mean_size": 1.0}}}]}